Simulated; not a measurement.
{"formula": "CdGaAlS4", "space_group": "I-4", "property": "effective masses", "method": {"name": "r²SCAN without spin–orbit coupling or phonons, as the bare bands' conductivity masses, averaged over each edge's carriers at 300 K", "program": "The DFT code and BoltzTraP2 26.3.1", "known_error": "In our tests against HSE06 with spin–orbit coupling, r²SCAN's mean masses were 8% off for the electrons of 12 semiconductors and 13% off for the holes of nine, which were mostly too light."}, "notes": ["A carrier's mass is the harmonic mean over directions.", "The distance to the next band is the least at one k-point, among the states within 0.1 eV of the edge.", "Coordinates of k are in the reciprocal axes of the conventional cell.", "The remaining notes are on the crystal's structure and ground state.", "The gap in r²SCAN is typically 20 to 30% too narrow, by our tests."], "caution": "Some of these results are doubtful; see the notes after them.", "values": {"electron_mass_mₑ": 0.27, "electron_masses_by_direction_mₑ": {"in the ab plane": 0.24, "along c": 0.34}, "electron_density_of_states_mass_mₑ": 0.26, "effective_density_of_conduction_states_at_300_K_per_cm3": 3.4e+18, "conduction_bottom_at": "Γ", "distance_to_the_next_conduction_band_eV": 1.04, "hole_mass_mₑ": 2.4, "hole_masses_by_direction_mₑ": {"in the ab plane": 2.6, "along c": 1.9}, "hole_density_of_states_mass_mₑ": 14, "effective_density_of_valence_states_at_300_K_per_cm3": 1.3e+21, "valence_top_at": "zone-boundary point k = (0.5, 0.5, 0)", "distance_to_the_next_valence_band_eV": 0.0}, "structure": {"cell": {"a": 5.602, "c": 10.153}, "sites": [["Cd", "2a", 0, 0, 0], ["Ga", "2b", 0, 0, 0.5], ["Al", "2c", 0, 0.5, 0.25], ["S", "8g", 0.2239, 0.2361, 0.3641]], "relaxed_in": "r²SCAN", "starting_structure": "a calculated one, made by putting other elements into a structure from the Materials Project or the Crystallography Open Database and relaxing it with the learned potential PET-OMat"}, "ground_state": {"method": "r²SCAN", "program": "dft", "energy_above_hull_meV_per_atom": 1, "magnetic_order": "none"}, "notes_on_the_results": {"notes": ["HSE06 puts the valence top at Γ, so the holes' masses may differ from these."]}, "run_times": {"this_property": ["r²SCAN single point with band energies, 3 runs (7 atoms, 4×4×4 k-mesh): from 7 s (bands at 1 k-point) to 15 s (bands at 67 k-points) on 4 vCPUs (Intel Xeon), summing to 33 s.", "r²SCAN single point with band energies, 4 runs (7 atoms, 4×4×4 k-mesh): from 10 s (bands at 265 k-points) to 12 s (bands at 291 k-points) on 16 vCPUs (Intel Xeon), summing to 43 s.", "BoltzTraP2, band interpolation and Boltzmann transport (7 atoms, 4 bands, 680 irreducible k-points): 46 s on 4 vCPUs (AMD EPYC).", "Together these used 17 vCPU-minutes."]}}